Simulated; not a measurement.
{"formula": "C22H12N2O2S", "space_group": "P-1", "property": "band gap", "method": {"name": "HSE06, without phonons or spin–orbit coupling, but for the values that name the coupling", "program": "dft", "known_error": ""}, "notes": ["Coordinates of k are in the reciprocal axes of the conventional cell."], "structure": {"cell": {"a": 7.035, "b": 10.478, "c": 10.571, "alpha": 97.68, "beta": 93.02, "gamma": 98.95}, "sites": [["C", "2i", 0.1002, 0.3213, 0.467], ["C", "2i", 0.1152, 0.1925, 0.4836], ["C", "2i", 0.1239, 0.3594, 0.349], ["C", "2i", 0.1503, 0.1029, 0.3833], ["C", "2i", 0.1608, 0.2699, 0.2445], ["C", "2i", 0.1732, 0.1379, 0.2596], ["C", "2i", 0.1837, 0.3097, 0.1237], ["C", "2i", 0.2078, 0.0504, 0.1491], ["C", "2i", 0.2133, 0.9148, 0.1528], ["C", "2i", 0.2206, 0.2256, 0.0203], ["C", "2i", 0.2345, 0.0944, 0.0298], ["C", "2i", 0.2511, 0.8255, 0.0343], ["C", "2i", 0.2738, 0.0078, 0.9148], ["C", "2i", 0.2814, 0.8742, 0.9152], ["C", "2i", 0.3061, 0.0604, 0.8002], ["C", "2i", 0.3178, 0.7923, 0.8013], ["C", "2i", 0.3287, 0.658, 0.7939], ["C", "2i", 0.3392, 0.9837, 0.6906], ["C", "2i", 0.3449, 0.8499, 0.687], ["C", "2i", 0.3647, 0.5868, 0.6811], ["C", "2i", 0.3787, 0.7739, 0.5724], ["C", "2i", 0.3891, 0.6439, 0.5691], ["H", "2i", 0.0702, 0.3891, 0.5473], ["H", "2i", 0.0966, 0.1626, 0.5772], ["H", "2i", 0.1134, 0.4579, 0.3323], ["H", "2i", 0.1602, 0.0047, 0.3994], ["H", "2i", 0.1696, 0.4092, 0.1123], ["H", "2i", 0.236, 0.2633, 0.9306], ["H", "2i", 0.3081, 0.6099, 0.8772], ["H", "2i", 0.3069, 0.1628, 0.796], ["H", "2i", 0.3742, 0.4844, 0.6799], ["H", "2i", 0.3632, 0.0274, 0.604], ["H", "2i", 0.3952, 0.8198, 0.4867], ["H", "2i", 0.4141, 0.5864, 0.4804], ["O", "2i", 0.0225, 0.6182, 0.2117], ["O", "2i", 0.3711, 0.6675, 0.2734], ["N", "2i", 0.1858, 0.854, 0.2514], ["N", "2i", 0.2515, 0.7062, 0.0548], ["S", "2i", 0.2059, 0.6991, 0.206]], "relaxed_in": "r²SCAN+rVV10", "starting_structure": "a measured one from the Crystallography Open Database"}, "values": {"band_gap_eV": 1.58, "gap_type": "direct", "valence_top_at": "zone-boundary point k = (0, 0, 0.5)", "conduction_bottom_at": "zone-boundary point k = (0, 0, 0.5)", "least_direct_gap_eV": 1.58, "band_gap_with_spin_orbit_eV": 1.58}, "ground_state": {"method": "r²SCAN+rVV10", "program": "dft", "energy_above_hull_meV_per_atom": 243, "band_gap_eV": 1.08, "magnetic_order": "none"}, "notes_on_the_results": {"notes": ["Spin–orbit coupling doesn't change the gap in r²SCAN on this structure, and so is taken not to change HSE06's."]}, "run_times": {"this_property": ["HSE06 single point with band energies (78 atoms, 12 k-points, bands at 6 k-points): 39 s on 32 vCPUs (Intel Xeon).", "r²SCAN single point, 2 runs (78 atoms): 11 s (18 k-points) and 20 s (60 k-points) on 16 vCPUs (AMD EPYC).", "r²SCAN single point with band energies, 2 runs (78 atoms, 18 k-points): 15 s (bands at 38 k-points) and 47 s (bands at 83 k-points) on 16 vCPUs (AMD EPYC).", "r²SCAN+SOC single point with band energies (78 atoms, 18 k-points, with a search for the band edges over many further k-points): 29 s on 16 vCPUs (AMD EPYC).", "Together these used 53 vCPU-minutes.", "Of these, the runs added for a study of the band edges with spin–orbit coupling (methods run: r²SCAN, r²SCAN+SOC) used 33 vCPU-minutes.", "A calculation may also rest on runs that weren't added for it."]}}